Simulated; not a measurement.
{"formula": "Ba2CuSi2O7", "space_group": "P-42_1m", "property": "core-level binding energy in X-ray photoemission", "of": {"line": "Si 2p3/2"}, "method": {"name": "HSE06 without the valence electrons' spin–orbit coupling, with a core electron taken out of one atom in a supercell of 48 atoms, and the valence electrons relaxed (ΔSCF)", "program": "dft", "known_error": "In our tests without moments, this calculation in HSE06 missed 25 measured lines of B to Ti by 0.45 eV on average, mostly on the low side."}, "notes": ["The spins were started in the crystal's antiferromagnetic order.", "Counted from the valence band's top, an energy tells as much of that top as of the atom's charge, and a spectrum that is counted from the Fermi level would lie higher.", "The energies are the calculation's own, with no measured line to set their scale. In the supercell, the DFT code's search for a lower state of the electrons was off. Satellites, vibrations and surfaces are left out.", "The remaining notes are on the crystal's structure and ground state.", "r²SCAN can choose the wrong magnetic order, or give one to a crystal that really has none."], "caution": "The crystal's structure or ground state is in some doubt; see the notes after the results.", "structure": {"cell": {"a": 8.331, "c": 5.28}, "sites": [["Ba", "4e", 0.1671, 0.6671, 0.4918], ["Cu", "2a", 0, 0, 0], ["Si", "4e", 0.3658, 0.8658, 0.0235], ["O", "2c", 0, 0.5, 0.8716], ["O", "4e", 0.3662, 0.8662, 0.72], ["O", "8f", 0.0788, 0.1974, 0.846]], "relaxed_in": "r²SCAN", "starting_structure": "a measured one from the Crystallography Open Database"}, "values": {"binding_energy_from_the_valence_band_top_eV": 98.39, "counted_from": "the valence band's top"}, "ground_state": {"method": "r²SCAN", "program": "dft", "energy_above_hull_meV_per_atom": 25, "magnetic_order": "antiferromagnetic"}, "notes_on_the_results": {"notes": ["The same calculation in plain r²SCAN gives 101.29 eV. Part of that difference is the core's own, and alike in all of the element's crystals.", "The hole leaves the supercell charged. The DFT code adds 0.69 eV for its periodic images, with the electrons' permittivity of 3.1 to 3.5 that it gives in PBEsol+U.", "The remaining notes are on the crystal's structure and ground state.", "Without a U, the gap in r²SCAN of a compound with moments on an open d shell can be several times too narrow."]}, "run_times": {"this_property": ["HSE06 single point (24 atoms, 32 k-points, spin-polarised): 79 s on 16 vCPUs (AMD EPYC).", "PBEsol+U DFPT permittivity and Born charges with their ground state (24 atoms, 54 k-points, further k-points of its own for the field's response, spin-polarised): 58 s on 16 vCPUs (AMD EPYC).", "pydefect, image-charge correction: 1 s on 4 vCPUs (Intel Xeon).", "HSE06 ΔSCF core-level binding energy from a ground state and a core-hole run (48 atoms, 16 k-points, spin-polarised): 62 min on 32 vCPUs (AMD EPYC).", "r²SCAN single point (24 atoms, 32 k-points, spin-polarised): 33 s on 4 vCPUs (AMD EPYC).", "r²SCAN ΔSCF core-level binding energy from a ground state and a core-hole run (48 atoms, 16 k-points, spin-polarised): 3.0 min on 16 vCPUs (AMD EPYC).", "Together these used 35 vCPU-hours."]}}